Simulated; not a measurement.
{"series": "Hf0.5Zr0.5O2 with 2 X on cation sites and 1 anion vacancy, in a cell of 32 formula units, as a (111) film at +1% strain", "what_changes": "the element X", "about": "These values are gathered from the members' own records, and the series may have further members that aren't given here. A pair of members is compared in the methods that have both. The methods disagree on it if two put it in opposite orders, each by more than any stated margin, and it's otherwise too close to tell if one is within that margin. Signs are counted likewise. A percentage is null where the mean size is within the margin. Agreement between methods doesn't show that they're right.", "quantities": [{"quantity": "the monoclinic (P2₁/c) phase's energy over that of the polar phase in the film's named orientation, in meV per formula unit"}, {"quantity": "the tetragonal (P4₂/nmc) phase's energy over that of the polar phase in the film's named orientation, in meV per formula unit"}, {"quantity": "the best-oriented polar phase's energy over that of the polar phase in the film's named orientation, in meV per formula unit"}, {"quantity": "the polar phase's gap, in eV", "methods_and_checks": ["DFT, from structures that the learned potential PET-MAD proposed. Each semilocal functional has its own relaxations, and any other method is a single point on those of r²SCAN+rVV10. A film is a bulk cell, strained from its own composition's stress-free polar phase. The gap counts a defect's level. The nearest checks against measurements follow. The HSE06 gap, against a film of Hf0.5Zr0.5O2: 6% too high on 1 value (mark 10%). This met our marks."], "agreement": {"margin": 0.03, "all methods": {"on_each_pair's_order": {"agree": 8, "disagree": 0, "too_close_to_tell": 7}}, "r²SCAN against r²SCAN+rVV10": {"on_each_pair's_order": {"agree": 9, "disagree": 0, "too_close_to_tell": 6}, "mean_difference": 0.0517, "mean_absolute_difference_as_percent_of_the_mean_size": 1.3}, "PBEsol against r²SCAN+rVV10": {"on_each_pair's_order": {"agree": 9, "disagree": 0, "too_close_to_tell": 6}, "mean_difference": -0.418, "mean_absolute_difference_as_percent_of_the_mean_size": 10.7}, "LDA against r²SCAN+rVV10": {"on_each_pair's_order": {"agree": 11, "disagree": 0, "too_close_to_tell": 4}, "mean_difference": -0.44, "mean_absolute_difference_as_percent_of_the_mean_size": 11.3}}}, {"quantity": "the barrier to uniform reversal by the tetragonal structure, in meV per formula unit"}, {"quantity": "the barrier to uniform reversal across the cation planes, in meV per formula unit"}, {"quantity": "the barrier on the lowest free path found, in meV per formula unit"}, {"quantity": "the polarisation that reverses by the tetragonal structure, in μC/cm²", "methods_and_checks": ["DFT, from structures that the learned potential PET-MAD proposed. Each semilocal functional has its own relaxations, and any other method is a single point on those of r²SCAN+rVV10. A film is a bulk cell, strained from its own composition's stress-free polar phase. The nearest checks against measurements follow, for r²SCAN+rVV10. The polarisation by the tetragonal route, against spontaneous ones inferred from Y-doped HfO2 films: 12% off on 3 values (mark 20%). This met our marks. That polarisation, against √3 times the remanent one of (111) HfO2 films with Ce, Y or Zr: 2.1 times as large on 5 values (mark 20%); the changes are 46% off; 2 of 2 go the right way. This missed our marks. A remanent value counts only the part of a film that is polar and switches."], "agreement": {"margin": 0.3, "all methods": {"on_each_pair's_order": {"agree": 14, "disagree": 0, "too_close_to_tell": 1}}, "r²SCAN against r²SCAN+rVV10": {"on_each_pair's_order": {"agree": 14, "disagree": 0, "too_close_to_tell": 1}, "mean_difference": -2.17, "mean_absolute_difference_as_percent_of_the_mean_size": 4.8}, "PBEsol against r²SCAN+rVV10": {"on_each_pair's_order": {"agree": 14, "disagree": 0, "too_close_to_tell": 1}, "mean_difference": 0.85, "mean_absolute_difference_as_percent_of_the_mean_size": 1.9}, "LDA against r²SCAN+rVV10": {"on_each_pair's_order": {"agree": 14, "disagree": 0, "too_close_to_tell": 1}, "mean_difference": 3.07, "mean_absolute_difference_as_percent_of_the_mean_size": 6.8}}}, {"quantity": "the polarisation that reverses across the cation planes, in μC/cm²", "methods_and_checks": ["DFT, from structures that the learned potential PET-MAD proposed. Each semilocal functional has its own relaxations, and any other method is a single point on those of r²SCAN+rVV10. A film is a bulk cell, strained from its own composition's stress-free polar phase. The nearest checks against measurements follow, for r²SCAN+rVV10. The polarisation by the tetragonal route, against spontaneous ones inferred from Y-doped HfO2 films: 12% off on 3 values (mark 20%). This met our marks. That polarisation, against √3 times the remanent one of (111) HfO2 films with Ce, Y or Zr: 2.1 times as large on 5 values (mark 20%); the changes are 46% off; 2 of 2 go the right way. This missed our marks. A remanent value counts only the part of a film that is polar and switches."], "agreement": {"margin": 0.3, "all methods": {"on_each_pair's_order": {"agree": 11, "disagree": 0, "too_close_to_tell": 4}}, "r²SCAN against r²SCAN+rVV10": {"on_each_pair's_order": {"agree": 12, "disagree": 0, "too_close_to_tell": 3}, "mean_difference": 1.47, "mean_absolute_difference_as_percent_of_the_mean_size": 2.1}, "PBEsol against r²SCAN+rVV10": {"on_each_pair's_order": {"agree": 11, "disagree": 0, "too_close_to_tell": 4}, "mean_difference": -0.417, "mean_absolute_difference_as_percent_of_the_mean_size": 0.7}, "LDA against r²SCAN+rVV10": {"on_each_pair's_order": {"agree": 12, "disagree": 0, "too_close_to_tell": 3}, "mean_difference": -0.7, "mean_absolute_difference_as_percent_of_the_mean_size": 1.0}}}]}